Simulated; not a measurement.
{"formula": "Sr2MnGaO5", "space_group": "Ima2", "property": "altermagnetism and spin splitting", "method": {"name": "r²SCAN+U (U = 1.7 eV on Mn)", "program": "dft", "known_error": "Its classing of a given order agreed with a second analysis for all 137 antiferromagnets in our tests, and r²SCAN overstated the largest splitting by 40% in the one metal that we set against photoemission (Yang et al., arXiv:2405.12575)."}, "notes": ["These values belong to the calculated collinear order, which may well not be the real one, and another order would have others.", "In the calculated order, spins are opposed in all of the Mn–Mn pairs at 3.84 Å and in none at 5.35 Å. The real crystal's pattern can be another.", "The remaining notes are on the crystal's structure and ground state.", "In our tests on oxides, the gap in r²SCAN with a U missed measured ones by 0.5 eV on average, and was about as often too wide as too narrow.", "r²SCAN+U can choose the wrong magnetic order, or give one to a crystal that really has none."], "caution": "The crystal's structure or ground state is in some doubt; see the notes after the results.", "values": {"is_altermagnet": true, "largest_spin_moment_within_a_sphere_μB": 3.26, "wave_type": "d", "mean_splitting_in_the_top_1_eV_of_filled_states_eV": 0.015, "mean_splitting_in_the_bottom_1_eV_of_empty_states_eV": 0.0, "largest_splitting_in_those_filled_states_eV": 0.1, "is_clearly_below_other_sorts_of_order": false, "best_other_order_less_best_altermagnet_meV_per_magnetic_atom": 0.2}, "measured": ["Measured: ordered moment 3.16 μB (for Mn, neutron powder diffraction)."], "structure": {"cell": {"a": 16.329, "b": 5.498, "c": 5.355}, "sites": [["Sr", "8c", 0.1121, 0.0135, 0], ["Mn", "4a", 0, 0, 0.4973], ["Ga", "4b", 0.25, 0.5695, 0.04], ["O", "4b", 0.25, 0.6222, 0.3882], ["O", "8c", 0.0049, 0.7484, 0.2483], ["O", "8c", 0.1457, 0.0422, 0.4804]], "relaxed_in": "r²SCAN+U (U = 1.7 eV on Mn)", "starting_structure": "a calculated one from the Materials Project"}, "ground_state": {"method": "r²SCAN+U", "program": "dft", "energy_above_hull_meV_per_atom": 0, "magnetic_order": "antiferromagnetic"}, "notes_on_the_results": {"notes": ["It is an altermagnet, of d-wave type. No translation or inversion takes one spin's atoms to the other's, but a mirror does. So the two spins' bands are split, with a sign that changes across two surfaces through Γ. Of the orders that were searched, the best that isn't an altermagnet lies within 0.5 meV per Mn of it, which is too close to rank. That compares the best order of each sort on the structure and k-points of the search's rougher runs, and so leaves out what each gains by relaxing. An order that alternates from cell to cell is no altermagnet. For each of the 4 distinct ways to double the cell, the one that is most like this order was also run, with no atom moved from this order's own relaxed structure. The lowest of those, which alternates across the (100) planes, lies 2.7 meV per Mn higher. The energy that is given for the best other order counts the lowest of the doubled cells too.", "The splittings leave out spin–orbit coupling, and are between each band and the same band of the other spin at its k-point. A mean splitting is over a mesh of 1,009 k-points that is skewed to keep off the planes where symmetry allows no splitting. The largest splitting found in the top 1 eV of the filled states is 0.10 eV, between −0.96 and −0.86 eV from the valence top, at a point near k = (0.22, 0.11, 0.37). Bands are paired in order of energy, which understates a splitting where they cross. Here k is in the reciprocal axes of the conventional cell.", "The remaining notes are on the crystal's structure and ground state.", "The crystal's relaxation began in space group C2 with 18 atoms in the primitive cell, and ended within 0.03 Å of the higher symmetry of space group Ima2.", "Against the structure on which the magnetic orders were first compared, the lowest one's relaxation strains the crystal by up to 2.2% and shifts atoms by up to 0.06 Å."]}, "run_times": {"this_property": ["r²SCAN+U single point with band energies (18 atoms, 147 k-points, bands at 504 k-points, spin-polarised): 2.1 min on 16 vCPUs (AMD EPYC).", "r²SCAN+U single point, 5 runs (spin-polarised): from 17 s (18 atoms, 72 k-points) to 37 s (36 atoms, 36 k-points) on 16 vCPUs (AMD EPYC), summing to 2.5 min.", "Together these used 74 vCPU-minutes."]}}